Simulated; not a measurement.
{"formula": "HfPd5Ge", "space_group": "P4/mmm", "property": "Bader charges", "method": {"name": "r²SCAN, with Bader's analysis of the density", "program": "our DFT code", "known_error": "In our tests on over 100 crystals, our DFT code's and VASP's mean charges of an element differed by 0.01 e in the median, and by about 0.3 e at most, in perchlorates, where our DFT code's match a calculation with all the electrons."}, "notes": ["Sites are numbered by element in the order of the structure's list, and are given only where an element's atoms differ by 0.05 e or more.", "A Bader charge is not an oxidation state: in a salt it's usually smaller, and in an alloy it also counts how the atoms share the space.", "Our own script averages the atoms' charges, and gives any maximum of the density on a bond between two like atoms of a non-metal or metalloid to those atoms.", "Electrons between the atoms, as in an electride, count as an atom's unless the density has a maximum there.", "The values leave out spin–orbit coupling."], "structure": {"cell": {"a": 4.011, "c": 6.963}, "sites": [["Hf", "1a", 0, 0, 0], ["Pd", "1c", 0.5, 0.5, 0], ["Pd", "4i", 0, 0.5, 0.282], ["Ge", "1d", 0.5, 0.5, 0.5]], "relaxed_in": "r²SCAN", "starting_structure": "a calculated one from the Alexandria database"}, "values": {"mean_charges_e": {"Hf": 1.87, "Pd": -0.46, "Ge": 0.42}, "charges_of_unlike_sites_e": {"Pd1": -0.56, "Pd2": -0.43}, "mean_basin_volumes_Å3": {"Hf": 12.4, "Pd": 17.3, "Ge": 13.2}}, "ground_state": {"method": "r²SCAN", "program": "our DFT code", "energy_above_hull_meV_per_atom": 0, "magnetic_order": "none"}, "run_times": {"this_property": ["Our DFT code, r²SCAN single point with Bader charges (7 atoms, 720 k-points): 18 s on 4 vCPUs (AMD EPYC)."]}}